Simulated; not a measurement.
{"title": "the dangling bond of (*Si)₃Si• taking F from NF₃, on Si(111), with one F on each top Si atom", "sort": "a dangling bond's halogenation", "process": "chemical etching, by neutral molecules or atoms in a vacuum, with no ions, light or solvent", "equation": "(*Si)₃Si• + NF₃(g) → (*Si)₃SiF + NF₂(g)", "notation": "A star marks an atom that is bound to the rest of the solid, a dot a dangling bond, and (g) one molecule or atom in the gas.", "surface": "Si(111), with one F on each top Si atom. On the reacting Si atom, F was taken off, which leaves a dangling bond.", "molecules": ["NF₃, nitrogen trifluoride"], "series": [{"series": "A dangling bond takes a halogen from a molecule (the surface: Si(111), with one F on each top Si atom; the site: 1; the atom's end groups: none; the atom's bonds to the solid: 3)", "what_changes": "the etchant", "here": "NF₃"}, {"series": "A dangling bond takes a halogen from a molecule (the etchant: NF₃; the atom's end groups: none; the atom's bonds to the solid: 3)", "what_changes": "the surface and its site", "here": "Si(111), with one F on each top Si atom; site 1; (*Si)₃Si"}], "method": {"slab": "The slab was cut from the bulk crystal, with 3 bilayers and an H-capped back. The lowest bilayer and its H are held. For this record DFT relaxed all but the 27 held atoms of the slab's 71 (Si₅₄H₉F₈), in a periodic cell of 11.53 by 11.53 Å at 120° (1.15 nm²) that is 27.5 Å high.", "dft": "Plane-wave PAW DFT, with a cutoff of 570 eV (around which the plane waves fade out), a 2×2 mesh of k-points shifted from Γ by 0.5 and 0.5 of a step, Gaussian smearing of 0.01 eV and a dipole correction. Each gas is one molecule in a box, at the same cutoff. Structures were converged on r²SCAN+rVV10's own forces, to 0.03 eV/Å unless a doubt says otherwise, by our optimiser, in which a learned potential only chooses the next point. Each energy is then a single point with a search for lower electronic states, magnetic ones included. The values in HSE06-D3(BJ), rev-vdW-DF2 and RPBE are such single points on r²SCAN+rVV10's structures, and not those methods' own minima or saddles. RPBE has no dispersion term, so can put a state that dispersion binds, as it does a large adsorbed molecule, far too high.", "search": "Paths were searched with the potential PET-MAD (PET-MAD-S 1.6, learned from r²SCAN without spin), with D3(BJ) added. From 1 choice of reacting atoms it relaxed 108 poses with the bonds half made, tried to climb from 14 of them to saddles, and drove the bonds from 10 other starts, and found 11 paths, repeats included. 3 of the lowest paths were then tried in DFT. The record gives one that runs downhill from the gas if there is one, and otherwise the lowest, preferring those without side reactions. Each saddle has a negative curvature in DFT, and was followed down on both sides. A lower path, or another reaction altogether, may exist. Any barrier between the gas and the path's start wasn't searched for in DFT. Beside those counts, a second search from 31 new starts, with another learned potential, offered DFT no further path. The lowest product was also sought by a second search, from new starts.", "clusters": "A value “on a cluster” is the slab's in HSE06-D3(BJ), plus the named method's less HSE06-D3(BJ)'s on H9F3NSi4, which is cut from each structure around the reacting atoms, with H on its 9 cut bonds. A gas is its own cluster. Those runs are the DFT code's, all-electron and scalar-relativistic, with the functionals in x2c-TZVPPall with added diffuse functions, and with no counterpoise correction. CCSD(T) is on restricted Hartree–Fock orbitals, with a frozen core and frozen natural orbitals, in x2c-TZVPPall, and MP2 adds the step to x2c-QZVPPall with diffuse functions, without extrapolating. Whatever the cluster leaves out, such as most of a molecule's binding by dispersion, stays the hybrid's. As a test of the cut, the change from r²SCAN+rVV10 to HSE06-D3(BJ) in the barrier differs by 0.02 eV between cluster and slab, or 15% of that value.", "zero_point_terms": "They are harmonic, from the vibrations of 8 atoms at and around the reacting bonds, with all the others held.", "warnings": "The optimiser's points go through the program's interface for dynamics, which can warn of a trajectory's energy whenever the search jumps to an unrelated structure. A real change of electronic state at a given structure shows against its single point, and is then listed as a doubt."}, "known_errors": ["For five abstractions of H from silanes and germane by H or Br atoms in the gas, whose measured activation energies are 0.03 to 0.22 eV, r²SCAN+rVV10 and HSE06-D3(BJ) gave no barrier, and CCSD(T) on r²SCAN+rVV10's paths was 67% too low, so all missed our mark.", "In a random 44 steps with a whole barrier, a harder search from another seed moved that by a mean 0.04 eV (3%), and lowered no highest saddle by over 0.05 eV, but in two it found only a barrier 0.3 or 0.5 eV (5 or 48%) higher. Of eight with a partial or stray path, it lowered one by 1.05 eV (75% of those barriers' mean). Of 11 with no barrier, it gave a saddle in one. ", "Energies are electronic ones, extrapolated to no smearing, with no zero-point, thermal or entropy terms and no spin–orbit coupling. They hold for this slab and coverage, and the slab's size wasn't varied for this case."], "doubts": ["Semilocal DFT spreads an unpaired electron too widely, which usually lowers a radical's barriers, and can remove them.", "The full, ordered layer is an idealised ending."], "reacting_bonds": {"mechanism_searched": "The reacting Si atom takes F from the molecule, whose rest leaves as a radical.", "site_and_mechanism": "directly", "bonds_to_form": ["Si46–F73"], "bonds_to_break": ["F73–N72"]}, "outcome": "One saddle was found on the path.", "values": [{"quantity": "barrier", "definition": "The energy of the saddle less that of the adsorbed complex. The path itself starts 0.04 eV above the latter, and no barrier between those two was calculated.", "eV": {"r²SCAN+rVV10": 0.14, "CCSD(T) on a cluster": 0.39, "HSE06-D3(BJ)": 0.28, "rev-vdW-DF2": 0.03, "RPBE": 0.03, "ωB97M-V on a cluster": 0.38}, "agreement": "The slab's 3 methods with dispersion span 0.25 eV, or 179% of r²SCAN+rVV10's value.", "zero_point_term_to_add_eV": {"r²SCAN+rVV10": -0.04}}, {"quantity": "saddle's energy from the gas", "definition": "The energy of the saddle less that of the reactants apart. It's negative where the saddle lies below the gas's level.", "eV": {"r²SCAN+rVV10": -0.08, "CCSD(T) on a cluster": 0.27, "HSE06-D3(BJ)": 0.15, "rev-vdW-DF2": -0.12, "RPBE": 0.22, "ωB97M-V on a cluster": 0.25}, "agreement": "The slab's 3 methods with dispersion disagree on the sign, and span 0.27 eV. RPBE, without dispersion, has the opposite sign to r²SCAN+rVV10. CCSD(T) on a cluster has the opposite sign to r²SCAN+rVV10. ωB97M-V on a cluster has the opposite sign to r²SCAN+rVV10.", "zero_point_term_to_add_eV": {"r²SCAN+rVV10": -0.02}}, {"quantity": "reverse barrier", "definition": "The energy of the saddle less that of the path's end.", "eV": {"r²SCAN+rVV10": 3.21, "CCSD(T) on a cluster": 3.6, "HSE06-D3(BJ)": 3.32, "rev-vdW-DF2": 2.92, "RPBE": 3.01, "ωB97M-V on a cluster": 3.56}, "agreement": "The slab's 3 methods with dispersion span 0.40 eV, or 12% of r²SCAN+rVV10's value.", "zero_point_term_to_add_eV": {"r²SCAN+rVV10": -0.01}}, {"quantity": "largest rise", "definition": "Each method's own largest rise from one state to a later one, between the reactants and the products, among the states that it calculated. In r²SCAN+rVV10 it's from the path's end to the products apart.", "eV": {"r²SCAN+rVV10": 0.14, "CCSD(T) on a cluster": 0.39, "HSE06-D3(BJ)": 0.28, "rev-vdW-DF2": 0.09, "RPBE": 0.22, "ωB97M-V on a cluster": 0.38}, "agreement": "The slab's 3 methods with dispersion span 0.19 eV, or 136% of r²SCAN+rVV10's value.", "zero_point_term_to_add_eV": {"r²SCAN+rVV10": -0.02}}, {"quantity": "adsorption energy", "definition": "The energy of the adsorbed complex less that of the reactants apart. It's negative where the gas binds, before it reacts. Only places near the reacting sites were searched.", "eV": {"r²SCAN+rVV10": -0.22, "CCSD(T) on a cluster": -0.12, "HSE06-D3(BJ)": -0.13, "rev-vdW-DF2": -0.16, "RPBE": 0.19, "ωB97M-V on a cluster": -0.13}, "agreement": "The slab's 3 methods with dispersion agree on the sign, and span 0.09 eV, or 41% of r²SCAN+rVV10's value. RPBE, without dispersion, has the opposite sign to r²SCAN+rVV10.", "zero_point_term_to_add_eV": {"r²SCAN+rVV10": 0.02}}, {"quantity": "reaction energy", "definition": "The energy of the products apart less that of the reactants apart. It's negative where the step releases energy. The surface after was relaxed from this path's end, and may not be in its lowest form.", "eV": {"r²SCAN+rVV10": -3.16, "CCSD(T) on a cluster": -3.24, "HSE06-D3(BJ)": -3.09, "rev-vdW-DF2": -2.95, "RPBE": -2.9, "ωB97M-V on a cluster": -3.22}, "agreement": "The slab's 3 methods with dispersion agree on the sign, and span 0.21 eV, or 7% of r²SCAN+rVV10's value. RPBE, without dispersion, has the same sign as r²SCAN+rVV10.", "zero_point_term_to_add_eV": {"r²SCAN+rVV10": -0.03}}, {"quantity": "reaction energy before anything leaves", "definition": "The energy of the path's end less that of the reactants apart.", "eV": {"r²SCAN+rVV10": -3.29, "CCSD(T) on a cluster": -3.33, "HSE06-D3(BJ)": -3.17, "rev-vdW-DF2": -3.04, "RPBE": -2.78, "ωB97M-V on a cluster": -3.31}, "agreement": "The slab's 3 methods with dispersion agree on the sign, and span 0.25 eV, or 8% of r²SCAN+rVV10's value. RPBE, without dispersion, has the same sign as r²SCAN+rVV10.", "zero_point_term_to_add_eV": {"r²SCAN+rVV10": -0.01}}, {"quantity": "desorption energy of what leaves", "definition": "The energy of the products apart less that of the path's end. It includes the surface's relaxation afterwards, and no barrier to it was searched for.", "eV": {"r²SCAN+rVV10": 0.14, "CCSD(T) on a cluster": 0.09, "HSE06-D3(BJ)": 0.08, "rev-vdW-DF2": 0.09, "RPBE": -0.11, "ωB97M-V on a cluster": 0.09}, "agreement": "The slab's 3 methods with dispersion agree on the sign, and span 0.06 eV, or 43% of r²SCAN+rVV10's value. RPBE, without dispersion, has the opposite sign to r²SCAN+rVV10.", "zero_point_term_to_add_eV": {"r²SCAN+rVV10": -0.02}}], "rate_constants": {"about": "log₁₀ of rates in s⁻¹ over one saddle at one site, by harmonic transition-state theory. Each takes its method's energies, and r²SCAN+rVV10's quantum vibrations of the atoms that the zero-point terms cover, with those under 50 cm⁻¹ raised to that. The spread is that of the methods with dispersion. It isn't the whole error, since tunnelling, other paths, anharmonic motion and the other atoms' entropy are left out. None is given where a barrier is too low for the theory, or from a molecule that the method binds by under 3kT. They haven't been checked against measurements, and aren't rates of growth or etching.", "tables": [{"of": "From the gas over the saddle. It's for a free site and an ideal gas at 1 Torr, and holds while adsorbed molecules mostly desorb again. None is given where they would mostly fill the site.", "rates": [{"celsius": 25, "log10_per_second": {"r²SCAN+rVV10": 3.5, "CCSD(T) on a cluster": -2.5, "HSE06-D3(BJ)": -0.5, "rev-vdW-DF2": 4.1, "RPBE": -1.7, "ωB97M-V on a cluster": -2.2}, "spread_in_decades": 6.6}, {"celsius": 250, "log10_per_second": {"r²SCAN+rVV10": 3.2, "CCSD(T) on a cluster": -0.2, "HSE06-D3(BJ)": 1.0, "rev-vdW-DF2": 3.6, "RPBE": 0.3, "ωB97M-V on a cluster": 0.0}, "spread_in_decades": 3.8}, {"celsius": 600, "log10_per_second": {"r²SCAN+rVV10": 3.3, "CCSD(T) on a cluster": 1.3, "HSE06-D3(BJ)": 2.0, "rev-vdW-DF2": 3.5, "RPBE": 1.5, "ωB97M-V on a cluster": 1.4}, "spread_in_decades": 2.2}]}, {"of": "From the adsorbed complex over the saddle. The molecule can desorb instead, so this doesn't rank gases by how readily they react.", "rates": [{"celsius": 25, "log10_per_second": {"r²SCAN+rVV10": 10.7, "CCSD(T) on a cluster": 6.4, "HSE06-D3(BJ)": 8.3, "rev-vdW-DF2": null, "RPBE": null, "ωB97M-V on a cluster": 6.7}}, {"celsius": 250, "log10_per_second": {"r²SCAN+rVV10": 11.6, "CCSD(T) on a cluster": null, "HSE06-D3(BJ)": null, "rev-vdW-DF2": null, "RPBE": null, "ωB97M-V on a cluster": null}}]}, {"of": "Backwards from the path's end over the saddle. The molecule can desorb instead, so this doesn't rank gases by how readily they react.", "rates": [{"celsius": 25, "log10_per_second": {"r²SCAN+rVV10": -42.2, "CCSD(T) on a cluster": null, "HSE06-D3(BJ)": null, "rev-vdW-DF2": null, "RPBE": null, "ωB97M-V on a cluster": null}}]}]}, "notes": ["A separate search over sites and conformers found no product of this equation alone that lies more than 0.05 eV below this path's."], "states": {"about": "All of these are r²SCAN+rVV10's, unless a key names another method. An atom's number is its place in the cell, and a bonded neighbour is any atom within about 1.3 times the sum of the covalent radii, which at a saddle can be a mere contact. Energies count from the surface before the step, with any arriving gas far away. An imaginary wavenumber is from DFT's curvature along a direction that the optimiser's model gave, so its size is a lower limit. Bader's charges are left out where their basins were doubtful, and on a slab with covalent bonds between like atoms, where their signs can mislead. Löwdin's are on another scale, and are too positive by the electrons that their orbitals miss, as their mean shows. Atoms' moments are Hirshfeld's. A slab's gap and edges are those of the whole thin slab at its k-points, surface states and underside included, so they aren't the material's own. Those points omit Γ, so they can overstate even the slab's gap, and serve only to compare states. Where a molecule has no bound empty level, its LUMO is a state of its box. The dipole is the whole cell's, and is positive where its positive end is on top.", "in_order": [{"state": "the surface before the step", "is": "a minimum", "bonded_neighbours_Å": {"Si46": "Si45 2.32, Si43 2.32, Si37 2.33"}, "loewdin_charges_e": {"Si46": 0.08, "mean of all atoms": 0.05}, "moments_muB": {"cell": 1.0, "Si46": 0.6}, "gap_eV": {"r²SCAN+rVV10": 1.18, "HSE06-D3(BJ)": 1.57}, "band_edges_from_the_vacuum_eV": {"r²SCAN+rVV10": {"highest_filled": -6.63, "lowest_empty": -5.45}, "HSE06-D3(BJ)": {"highest_filled": -6.97, "lowest_empty": -5.4}}, "dipole_e_Å": -1.08}, {"state": "the arriving gas", "is": "a molecule of NF₃", "lengths_Å": {"F73–N72": 1.38}, "bonded_neighbours_Å": {"N72": "F74 1.38, F75 1.38, F73 1.38", "F73": "N72 1.38"}, "loewdin_charges_e": {"N72": 0.61, "F73": -0.14, "mean of all atoms": 0.04}, "homo_lumo_gap_eV": {"r²SCAN+rVV10": 8.08, "HSE06-D3(BJ)": 9.71}}, {"state": "the adsorbed complex", "is": "a minimum off the path, the lowest that was found with the gas whole, which may lie at another site", "energy_eV": -0.22, "lengths_Å": {"F73–N72": 1.39, "N72–Si46": 3.32, "N72–F67": 2.84}, "bonded_neighbours_Å": {"Si46": "Si45 2.32, Si37 2.32, Si43 2.32", "F67": "Si50 1.61", "N72": "F74 1.37, F75 1.39, F73 1.39", "F73": "N72 1.39"}, "loewdin_charges_e": {"Si46": 0.07, "F67": -0.46, "N72": 0.59, "F73": -0.14, "mean of all atoms": 0.05}, "moments_muB": {"cell": 1.0, "Si46": 0.58}, "gap_eV": {"r²SCAN+rVV10": 1.21, "HSE06-D3(BJ)": 1.55}, "dipole_e_Å": -1.05}, {"state": "the path's start", "is": "a minimum", "energy_eV": -0.18, "lengths_Å": {"Si46–F73": 3.07, "F73–N72": 1.41}}, {"state": "the saddle", "is": "a saddle", "energy_eV": -0.08, "lengths_Å": {"Si46–F73": 2.46, "F73–N72": 1.56}, "angles_deg": {"N72–F73–Si46": 173}, "imaginary_wavenumber_per_cm": 399, "bonded_neighbours_Å": {"Si46": "Si45 2.32, Si43 2.32, Si37 2.33", "N72": "F75 1.35, F74 1.35, F73 1.56", "F73": "N72 1.56"}, "loewdin_charges_e": {"Si46": 0.17, "N72": 0.58, "F73": -0.28, "mean of all atoms": 0.05}, "moments_muB": {"cell": 1.0, "Si46": 0.49, "N72": 0.12}, "gap_eV": {"r²SCAN+rVV10": 1.07, "HSE06-D3(BJ)": 1.38}, "dipole_e_Å": -0.9}, {"state": "the path's end", "is": "a minimum", "energy_eV": -3.29, "lengths_Å": {"Si46–F73": 1.6, "F73–N72": 2.88}, "bonded_neighbours_Å": {"Si46": "F73 1.60, Si37 2.34, Si45 2.35, Si43 2.35", "N72": "F75 1.35, F74 1.35", "F73": "Si46 1.60"}, "loewdin_charges_e": {"Si46": 0.73, "N72": 0.36, "F73": -0.46, "mean of all atoms": 0.05}, "moments_muB": {"cell": 1.0, "N72": 0.73, "F74": 0.13, "F75": 0.13}, "gap_eV": {"r²SCAN+rVV10": 1.29, "HSE06-D3(BJ)": 1.73}, "dipole_e_Å": -1.21}, {"state": "the surface after the step", "is": "a minimum", "lengths_Å": {"Si46–F73": 1.6}, "bonded_neighbours_Å": {"Si46": "F73 1.60, Si37 2.34, Si45 2.34, Si43 2.35", "F73": "Si46 1.60"}, "loewdin_charges_e": {"Si46": 0.73, "F73": -0.46, "mean of all atoms": 0.05}, "gap_eV": {"r²SCAN+rVV10": 1.29, "HSE06-D3(BJ)": 1.73}, "band_edges_from_the_vacuum_eV": {"r²SCAN+rVV10": {"highest_filled": -6.8, "lowest_empty": -5.51}, "HSE06-D3(BJ)": {"highest_filled": -7.18, "lowest_empty": -5.45}}, "dipole_e_Å": -1.21}, {"state": "the leaving gas", "is": "a molecule of NF₂", "bonded_neighbours_Å": {"N72": "F75 1.35, F74 1.35"}, "loewdin_charges_e": {"N72": 0.37, "mean of all atoms": 0.04}, "moments_muB": {"molecule": 1.0, "N72": 0.74, "F74": 0.13, "F75": 0.13}, "homo_lumo_gap_eV": {"r²SCAN+rVV10": 3.44, "HSE06-D3(BJ)": 5.03}}]}, "structures": {"about": "Positions in Å of the reacting groups and the atoms that hold them, with the vacuum along +z. The minima and saddles are r²SCAN+rVV10's. The slab is periodic in its plane, so two bonded atoms may be printed a cell apart.", "the path's start": "Si37 5.77 5.55 13.77; Si43 1.93 5.55 13.79; Si45 3.84 2.22 13.79; Si46 3.86 4.45 14.46; N72 1.63 3.16 18.10; F73 2.51 3.65 17.11; F74 1.44 4.29 18.86; F75 2.49 2.44 18.89", "the saddle": "Si37 5.77 5.55 13.78; Si43 1.92 5.55 13.77; Si45 3.85 2.22 13.77; Si46 3.84 4.44 14.46; N72 2.04 3.36 17.88; F73 2.83 3.83 16.62; F74 2.03 4.51 18.59; F75 3.01 2.64 18.50", "the path's end": "Si37 5.77 5.55 13.76; Si43 1.92 5.55 13.77; Si45 3.84 2.22 13.78; Si46 3.85 4.44 14.52; N72 1.93 3.33 17.91; F73 3.89 4.46 16.13; F74 2.00 4.59 18.40; F75 3.06 2.75 18.39"}, "run_times": ["r²SCAN+rVV10 relaxation, with the learned potential PET-MAD choosing the steps, 9 runs (71 to 75 atoms): 96 to 632 s each on 16 vCPUs (AMD EPYC, Intel Xeon).", "r²SCAN+rVV10 single point, with a search for lower electronic states, 12 runs (71 to 75 atoms): 81 to 407 s each on 16 vCPUs (AMD EPYC, Intel Xeon, Intel Xeon 6975P-C).", "search for the step's paths with the learned potential PET-MAD and D3(BJ) (75 atoms): 1,778 s on 16 vCPUs (AMD EPYC).", "starts for a second search with the learned potential PET-MAD and D3(BJ) (75 atoms): 122 s on 8 vCPUs (Intel Xeon).", "searches for saddles and their ends with a learned potential, and not DFT (75 atoms): 22 s on one shared H100.", "r²SCAN+rVV10 relaxation of a molecule in the DFT code, with the learned potential PET-MAD choosing the steps, 2 runs (3 to 4 atoms): 17 to 126 s each on 8 vCPUs (AMD EPYC, Intel Xeon).", "r²SCAN+rVV10 single point of a molecule in the DFT code, with a search for lower electronic states, 2 runs (3 to 4 atoms): 14 to 31 s each on 8 vCPUs (AMD EPYC, Intel Xeon).", "r²SCAN+rVV10 search for saddles and their ends in the DFT code, with the learned potential PET-MAD choosing the steps (75 atoms): 1,151 s on 16 vCPUs (AMD EPYC).", "search for the lowest product with the learned potential PET-MAD and D3(BJ) (75 atoms): 93 s on 16 vCPUs (AMD EPYC).", "first guesses at the step's saddles with the learned potential PET-MAD and D3(BJ) (75 atoms): 241 s on 16 vCPUs (AMD EPYC).", "relaxations with a learned potential, and not DFT (72 atoms): 11 s on one shared H100.", "checks of the proposed structures with the learned potential PET-MAD and D3(BJ) (75 atoms): 43 s on 8 vCPUs (AMD EPYC).", "rev-vdW-DF2 single point of a molecule in the DFT code, with a search for lower electronic states, 2 runs (3 to 4 atoms): 11 to 63 s each on 8 vCPUs (AMD EPYC, Intel Xeon).", "RPBE single point of a molecule in the DFT code, with a search for lower electronic states, 2 runs (3 to 4 atoms): 6 to 37 s each on 8 vCPUs (AMD EPYC, Intel Xeon).", "HSE06-D3(BJ) single point of a molecule in the DFT code, with a search for lower electronic states, 2 runs (3 to 4 atoms): 12 to 54 s each on 8 vCPUs (AMD EPYC, Intel Xeon).", "rev-vdW-DF2 single point, with a search for lower electronic states (71 atoms): 54 s on 16 vCPUs (AMD EPYC).", "RPBE single point, with a search for lower electronic states (71 atoms): 51 s on 16 vCPUs (AMD EPYC).", "HSE06-D3(BJ) single point, with a search for lower electronic states (71 atoms): 17 s on one H200.", "rev-vdW-DF2 single points on 4 structures in the DFT code, with a search for lower electronic states (75 atoms): 1,774 s on 16 vCPUs (Intel Xeon).", "RPBE single points on 4 structures in the DFT code, with a search for lower electronic states (75 atoms): 364 s on 16 vCPUs (Intel Xeon).", "HSE06-D3(BJ) single points on 4 structures in the DFT code, with a search for lower electronic states (75 atoms): 3,222 s on 16 vCPUs (AMD EPYC 9755).", "r²SCAN+rVV10 force constants by finite differences in the DFT code, 5 runs (71 to 75 atoms): 317 to 2,098 s each on 16 vCPUs (AMD EPYC, AMD EPYC 9755, Intel Xeon).", "r²SCAN+rVV10 force constants by finite differences in the DFT code, 2 runs (3 to 4 atoms): 47 to 277 s each on 8 vCPUs (AMD EPYC, Intel Xeon).", "single points of a molecule or a capped cluster in HSE06-D3(BJ), ωB97M-V, r²SCAN+rVV10, in a triple-zeta basis, in the DFT code, 7 runs (3 to 17 atoms): 4 to 62 s each on 8 vCPUs (AMD EPYC, AMD EPYC 9755, Intel Xeon).", "CCSD(T) of a molecule or a capped cluster in a triple-zeta basis, with MP2 in a quadruple-zeta one, in the DFT code, 4 runs (3 to 14 atoms): 21 to 151 s each on 8 vCPUs (AMD EPYC, AMD EPYC 9755, Intel Xeon).", "CCSD(T) of a molecule or a capped cluster in a triple-zeta basis, with MP2 in a quadruple-zeta one, in the DFT code, 3 runs (17 atoms): 154 to 307 s each on 16 vCPUs (AMD EPYC, Intel Xeon)."]}